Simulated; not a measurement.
{"formula": "Yb4Bi3", "space_group": "I-43d", "property": "magnetic moments under pressure", "method": {"name": "r²SCAN+rVV10, from cells of slightly less and more volume with the shape and atoms relaxed, at 0 K", "program": "dft", "known_error": "In our tests of r²SCAN on three strongly magnetic metals, the net moment's fall with pressure was within 12% of the measured one in two of them, but three times too small in YFe₂, and in 29 crystals whose d ln m/d ln V was 1 or more, another meta-GGA found no magnetic order in half, and typically differed by a factor of two in the rest."}, "notes": ["The values leave out spin–orbit coupling.", "The remaining notes are on the crystal's structure and ground state.", "r²SCAN binds trivalent Yb too weakly, by about 0.6 eV for each Yb atom beyond its usual error, and divalent YbCl₂ by 0.4, in our tests against measurement."], "caution": "Some of these results are doubtful; see the notes after them.", "values": {"log_moment_slope_with_log_volume": 0.18, "hydrostatic_bulk_modulus_GPa": 47.3}, "measured": ["Measured: bulk modulus 32 GPa (anti-Th3P4 type, polycrystal, 298 K, Murnaghan fit, 0-100 kbar, high-pressure X-ray diffraction).", "Measured: bulk modulus 32 GPa (anti-Th3P4, polycrystal, 298 K, high-pressure X-ray diffraction)."], "structure": {"cell": {"a": 9.429}, "sites": [["Yb", "16c", 0.0734, 0.0734, 0.0734], ["Bi", "12a", 0.375, 0, 0.25]], "relaxed_in": "r²SCAN+rVV10", "starting_structure": "a calculated one from the Materials Project"}, "ground_state": {"method": "r²SCAN+rVV10", "program": "dft", "energy_above_hull_meV_per_atom": 0, "magnetic_order": "ferromagnetic", "kind_of_order_is_decided_in_this_method": false}, "notes_on_the_results": {"notes": ["With 2% less and more volume (steps of 0.02 in ln V), and the shape and atoms relaxed, in the same magnetic order, the pressure changes by +0.99 and −0.91 GPa, which is a bulk modulus of 47.3 GPa.", "The integral of the spin density's size, which is 0.13 μB per atom, changes by −0.30% when squeezed and by +0.41% when stretched, so d ln m/d ln V is 0.18. The net moment changes by −0.004 and +0.004 μB per formula unit.", "Its elastic constants didn't settle whether the structure is mechanically stable, and these results are for it with its symmetry kept.", "The remaining notes are on the crystal's structure and ground state.", "The magnetic order is undecided, since the lowest states are too close to rank with confidence. DFT often gives a metal weak moments that the real one lacks, so this one's may not be real.", "r²SCAN puts ytterbium's filled 4f states too high, which often closes a gap, and then makes its magnetic order unreliable. In that functional the crystal's electrons nearly fill whole bands, so the real one may well be a semiconductor.", "Spin–orbit coupling takes the ground state's density of states at the Fermi level from 2.06 to 6.88 per eV per atom. So large a change may come from a sharp peak, and is then unreliable.", "Spin–orbit coupling takes the ground state's largest spin moment from 0.22 to 0.12 μB.", "Its moment on Yb probably comes from its 4f states lying too high, since divalent Yb has none."]}, "run_times": {"this_property": ["r²SCAN+rVV10 relaxation in a fixed cell (14 atoms, 6×6×6 k-mesh, spin-polarised, 3 steps): 28 min on 16 vCPUs (AMD EPYC).", "r²SCAN+rVV10 relaxation in a fixed cell, 2 runs (14 atoms, 6×6×6 k-mesh, spin-polarised, 4 steps): 19 to 36 min each on 32 vCPUs (AMD EPYC).", "r²SCAN+rVV10 relaxation in a fixed cell, with its SCF unconverged, 2 runs (14 atoms, 6×6×6 k-mesh, spin-polarised): 6.9 to 8.0 min each on 16 vCPUs (AMD EPYC).", "Together these used 41 vCPU-hours."]}}